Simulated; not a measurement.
{"formula": "Na2Mn2O3", "space_group": "P4_32_12", "property": "band gap", "method": {"name": "HSE06, without phonons or spin–orbit coupling", "program": "dft", "known_error": "In our tests on 44 magnetic insulators of 3d metals, HSE06 missed the measured gap, mostly an edge of absorption, by 0.7 eV on average, and was usually too wide."}, "notes": ["HSE06's band edges were sought on its k-mesh, at points where the ground state's bands lie at or near their edges, and where its own levels pointed to a narrower gap. So a place that symmetry doesn't fix is usually taken from those bands, and is only rough.", "Coordinates of k are in the reciprocal axes of the conventional cell.", "The remaining notes are on the crystal's structure and ground state.", "r²SCAN+U can choose the wrong magnetic order, or give one to a crystal that really has none."], "caution": "The crystal's structure or ground state is in some doubt; see the notes after the results.", "values": {"band_gap_eV": 2.1, "gap_type": "indirect", "valence_top_at": "near k = (0.45, 0, 0)", "conduction_bottom_at": "Γ", "least_direct_gap_eV": 2.22, "least_direct_gap_at": "Γ", "sizes_of_the_largest_moments_within_atomic_spheres_μB": {"Mn": 3.9}}, "structure": {"cell": {"a": 6.384, "c": 9.256}, "sites": [["Na", "8b", 0.0208, 0.2373, 0.3637], ["Mn", "8b", 0.0402, 0.2582, 0.8862], ["O", "4a", 0.688, 0.688, 0], ["O", "8b", 0.0047, 0.2557, 0.1077]], "relaxed_in": "r²SCAN+U (U = 1.7 eV on Mn)", "starting_structure": "a measured one from the Crystallography Open Database"}, "ground_state": {"method": "r²SCAN+U", "program": "dft", "energy_above_hull_meV_per_atom": 0, "band_gap_eV": 1.28, "magnetic_order": "antiferromagnetic"}, "notes_on_the_results": {"notes": ["The remaining notes are on the crystal's structure and ground state.", "Learned potentials relaxed some other structures of this formula and put them higher, and DFT didn't calculate them, so one may still be lower.", "The lowest calculated mixture of competing phases rests on the fitted energy of Mn, with which that metal's compounds are usually off by 0.1 eV for each of its atoms, and seldom by over 0.3. Alloys and other metal-rich compounds of Mn are left out in r²SCAN+U, and one of them might lower the mixture."]}, "run_times": {"this_property": ["HSE06 single point with band energies (28 atoms, 32 k-points, bands at 1 k-point, spin-polarised): 2.2 min on 16 vCPUs (Intel Xeon)."]}}